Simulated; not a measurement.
{"formula": "Pd4Ga3Si", "space_group": "R3", "property": "optical response and colour of a metal", "method": {"name": "r²SCAN", "program": "dft", "known_error": "In our tests on 21 metals, its reflectance near 633 nm missed the measured one by 4 percentage points in the median, but by 19 to 28 in copper, TiN and AuAl₂, and in an earlier test by 38 in VN."}, "notes": ["The spectrum is that of independent particles, without local fields or spin–orbit coupling. The free electrons' damping isn't calculated, but taken as 0.1 eV. The transitions between bands are smeared by 0.1 eV, and their lifetimes, which would smooth peaks and dips, are left out.", "A reflectance is a flat surface's at normal incidence, and the colour is that of its mirror reflection in daylight. They and ε are means over polarisations. The film is free-standing and has that mean ε, and the sunlight is AM1.5G. The sphere is far smaller than the wavelength, and a value for a range is a mean over photon energy.", "The lowest plasmon is taken as the first energy at which ε₁ rises through zero with an ε₂ under 2, or under 5 if that zero is sharp. The strongest peak of energy loss can lie far higher. Over 8 eV ε₁ often grazes zero, so the plasmon can be many eV wide, and another zero could have counted. Its energy hasn't been tested against measurement."], "structure": {"cell": {"a": 6.959, "c": 8.325}, "sites": [["Pd", "3a", 0, 0, 0], ["Pd", "9b", 0.0265, 0.2596, 0.4917], ["Ga", "9b", 0.1097, 0.7101, 0.9173], ["Si", "3a", 0, 0, 0.7073]], "relaxed_in": "r²SCAN", "starting_structure": "a calculated one, made by putting other elements into a structure from the Materials Project or the Crystallography Open Database and relaxing it with the learned potential PET-OMat"}, "values": {"unscreened_plasma_energy_of_free_electrons_eV": 4.63, "polarisation_of_plasmon_and_onset": "none, as they are those of the mean ε", "lowest_plasmon_eV": 17.43, "interband_onset_eV": null, "reflectance_percent": {"450 nm": 52, "550 nm": 60, "633 nm": 57, "650 nm": 56}, "permittivity_at_633_nm": {"ε1": 6.8, "ε2": 29}, "interband_ε2": {"0.5 eV": 10, "0.75 eV": 17, "1 eV": 23, "1.25 eV": 21, "1.5 eV": 21, "2 eV": 29, "3 eV": 15, "5 eV": 7.0}, "colour_CIELAB": {"L*": 81, "a*": -3, "b*": 6, "C*": 7}, "sunlight_absorbed_by_an_opaque_piece_percent": 45, "daylight_through_a_10_nm_film_percent": 17, "width_of_hyperbolic_range_eV": 0.0, "absorption_of_a_small_sphere_in_water_um2_per_um3": {"400 to 700 nm": 13, "700 to 1350 nm": 4.8}, "mean_interband_ε2_from_800_to_2500_nm": 19}, "ground_state": {"method": "r²SCAN", "program": "dft", "energy_above_hull_meV_per_atom": 9, "magnetic_order": "none"}, "notes_on_the_results": {"notes": ["The free electrons' plasma energy is 4.63 eV (4.6 across c and 4.7 along c). The mean ε₁ first rises through zero at 0.82 eV, but with an ε₂ of 24 that is too damped to count as a plasmon. The lowest zero that is sharp, or has little loss, is the plasmon at 17.43 eV.", "Up to 8 eV, the mean ε₂ of the transitions between bands has a local peak of 29 at 2.0 eV. It is already over 1 at 0.3 eV, the lowest energy that is looked at, so no onset is given. A clear window, in which it stays under 1 just above the plasmon, is looked for only where the plasmon lies under 5 eV.", "The absorption of a small sphere of it in water has no strong, clear peak between 0.5 and 5 eV, but rises to 56 μm² per μm³ by 5 eV. The sphere's plasmon needs ε₁ near −3.5 and a small ε₂.", "From 2.11 eV to 2.23 eV, ε₁ is negative for one polarisation and positive for another, and that is the widest of several such stretches. But to count as hyperbolic it has to be larger in size than ε₂ in both, and no such range is 0.05 eV wide. Within that stretch it comes nearest at 2.17 eV, where ε is −2.4 + 27i across c and 2.9 + 29i along c."]}, "run_times": {"this_property": ["r²SCAN single point with independent-particle optics (8 atoms, 648 k-points, 116 bands, k·p interpolation between the k-points): 2.5 min on 4 vCPUs (AMD EPYC)."]}}